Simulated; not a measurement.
{"formula": "Na2USe3", "space_group": "C2/m", "property": "orbital make-up of the electronic states", "method": {"name": "r²SCAN+rVV10, with Löwdin's projections of the states", "program": "our DFT code", "known_error": "In our tests on 61 crystals, our DFT code and VASP agreed within 0.05 eV on a centre and 1 point on a share nine times in ten, but another choice of orbitals often changes a share by 10 to 60% of itself, and typically moves a centre by 0.1 eV, or by 0.3 for an early metal's d and 0.7 for a metal's p."}, "notes": ["Our DFT code projects the states on free atoms' orbitals, made orthogonal by Löwdin's method, and our own script averages over energy, so counts and shares are approximate.", "A shell's centre is the mean energy of the middle 80% of its filled states, over all its element's atoms, and its marks are the means around their 10% and 90% points. Its count includes its share of the bonds, so a formally empty shell has one too.", "Energies are from the Fermi level, and states are counted down to −12 eV, or −17 for U 6d and Se 4p. A shell may have gaps between its marks, so its centre is a mean and needn't be a level. Weight in a distant band can pull a mark far out, and the centre too.", "In reality the 5f states of U are much changed by spin–orbit coupling and by correlation, which are left out, so their figures are only a rough guide.", "Densities of states are of both spins, and are converged to about 5%, except beside narrow peaks and in dips. Those at the Fermi level are averaged over about 0.1 eV, so beside a steep edge they take in its tail.", "The rest of the states lies in shells that aren't named, such as most elements' outer s, or in no orbital, as between the atoms. Most metals' empty p shells aren't projected on, so their neighbours' counts and shares take in part of that weight.", "The d shell of U is wide enough to take in part of the neighbours' states, so its weight in the filled states and at the Fermi level can be too high.", "These states are calculated without spin–orbit coupling, which would split Se 4p.", "The remaining notes are on the crystal's structure and ground state.", "A partly filled 5f shell has several states in r²SCAN, and a calculation can end in one that is up to 0.1 eV per atom above the lowest, with another gap and another ranking of the magnetic orders.", "The ground state's moments on uranium are the spins alone, without the orbital moments that spin–orbit coupling brings. The real moments on uranium, and their order, may be quite different, or they may vanish.", "r²SCAN puts the filled 5f levels of uranium too high and the empty ones too low, which can close a gap.", "The ground state's band edges weren't searched for again with spin–orbit coupling, so its gap with that may be too wide. The ground state's two gaps alone don't show whether spin–orbit coupling has inverted the bands.", "r²SCAN+rVV10 can give a metal moments that are too large, or that the real one lacks, and can choose the wrong order."], "caution": "The crystal's structure or ground state is in some doubt; see the notes after the results.", "structure": {"cell": {"a": 7.229, "b": 12.519, "c": 7.231, "beta": 109.56}, "sites": [["Na", "2a", 0, 0, 0], ["Na", "2d", 0, 0.5, 0.5], ["Na", "4g", 0, 0.3399, 0], ["U", "4h", 0, 0.1674, 0.5], ["Se", "4i", 0.2266, 0, 0.7346], ["Se", "8j", 0.2452, 0.1761, 0.2658]], "relaxed_in": "r²SCAN+rVV10", "starting_structure": "a calculated one, made by putting other elements into a structure from the Materials Project or the Crystallography Open Database and relaxing it with the learned potential PET-OMat"}, "values": {"filled_shells": {"U 6d": {"electrons_per_atom": 2.4, "centre_eV": null, "lower_mark_eV": null, "upper_mark_eV": -2.3}, "U 5f": {"electrons_per_atom": 2.9, "centre_eV": -1.05, "lower_mark_eV": -2.5, "upper_mark_eV": -0.3}, "Se 4p": {"electrons_per_atom": 4.7, "centre_eV": -2.74, "lower_mark_eV": -4.0, "upper_mark_eV": -1.8}}, "states_at_the_fermi_level_per_eV_per_atom": 0.17, "mean_states_per_eV_per_atom_in_ranges_from_the_fermi_level": {"−1.5 to 0 eV": 0.22, "−0.3 to 0 eV": 0.2, "0 to 0.3 eV": 0.21, "0 to 1.5 eV": 0.68}, "shares_at_the_fermi_level_percent": {"U 5f": 80, "Se 4p": 12, "U 6d": 5, "the rest": 3}, "states_at_the_fermi_level_per_eV_per_atom_of_its_element": {"U 6d": 0.053, "U 5f": 0.83, "Se 4p": 0.042}}, "ground_state": {"method": "r²SCAN+rVV10", "program": "our DFT code", "energy_above_hull_meV_per_atom": 0, "magnetic_order": "antiferromagnetic", "kind_of_order_is_decided_in_this_method": false}, "notes_on_the_results": {"notes": ["Part of U 6d lies far down, among the s bands, which pull its lower mark down to −12.8 eV, and can pull its centre too, which comes out at −4.47 eV, so neither is given as a value.", "Within 1.5 eV of the Fermi level the density of states, per eV and atom and averaged over about 0.1 eV, is highest (2.42) at +1.45 eV. Unaveraged, it is under 0.002, as in a gap or a very light band, from about −1.63 to −0.87 eV.", "The remaining notes are on the crystal's structure and ground state.", "The magnetic order is undecided, since the lowest states are too close to rank with confidence.", "The ground state's bands, in r²SCAN+rVV10, touch or overlap only slightly, and that functional can close a real gap."]}, "run_times": {"this_property": ["Our DFT code, r²SCAN+rVV10 single point with density of states (24 atoms, 108 k-points, 605-point k-mesh for the density of states, spin-polarised): 5.1 min on 16 vCPUs (Intel Xeon)."]}}